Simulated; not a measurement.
{"conductor": "Ir (fcc)", "space_group": "Fm-3m (225)", "shape": "a free-standing wire along [100]", "atoms_in_the_bare_cut's_repeat": "Ir88", "nominal_diameter_nm_at_r²SCAN's_lattice": 2.04, "series": ["The wires of Ir (fcc) along [100]"], "about": "The ballistic conductance counts the channels that are open along the current, with the atoms at rest. It's the most that this perfect periodic structure could pass, with ideal contacts, and isn't a resistivity: a real line conducts far less once it's longer than a mean free path, and roughness can scatter its surface's states most.", "method": "Plane-wave PAW DFT in VASP, in r²SCAN, PBEsol and RPBE, at 450 eV, with the datasets Ir, about 11 Å of vacuum and no dipole correction. The structure is r²SCAN's, and in PBEsol and RPBE it's scaled evenly to that method's own bulk volume, without being relaxed again. The self-consistent run, which gives the work function, has a Gaussian smearing of 0.06 eV, and k-points that span 60 Å or more. In its fixed potential we took the bands and their slopes at 51 k-points in r²SCAN, on a mesh that is 3 times as fine near the Fermi level. Our own script then continued each level linearly across its cell of that mesh, found the chemical potential at 300 K, and averaged the number of open channels over the electrons' energies. The bulk's values are calculated likewise, along the same direction. The nominal diameter and cross-section are those of a cylinder that holds the conductor's atoms at the bulk's mean volume for an atom. The excess energy is at 0 K, over as much of the bulk crystal as its atoms make. 1 fΩ m² is 10⁻¹⁵ Ω m², and one quantum is 77.5 µS.", "structure_found_by": "Of the round cuts of about this diameter through the crystal, we took the one that breaks the fewest bonds for its girth, by a count of bonds and not by DFT. It keeps r²SCAN's bulk lattice along its axis, in the shortest repeat. PBEsol relaxed all its atoms, both as cut and from a shaken start with no symmetry. The shaken one ended no lower, to within 21 meV, so r²SCAN then relaxed the other. Longer repeats and other packings weren't searched, so it needn't be the lowest form, and a real wire might reconstruct or break up. r²SCAN's relaxation has 0.1 eV of smearing, and k-points that span 40 Å or more. With those it also tried a start with parallel moments and one with mixed signs. No moment of 0.1 μB stayed that lowers the cell by 3 meV, so the final runs start with no spin.", "tests": "Our sums gave free electrons' exact conductance within 1% in one, two and three dimensions, but they can miscount at a node or a small gap, usually upwards, unless the mesh there is very fine. Several metals' bulk conductances are within about 1% of those that a second code, our DFT code, gave by another method, and CoSi's and CuAl2's within 3%. A finer mesh moved most tested bulks' by at most about 1%. In six wires, of Cu, Ru, Mo, NiAl, CoSi and NbAs, a cutoff of 600 eV, 5 Å more vacuum or denser k-points in the self-consistent run moved r²SCAN's conductance by at most 1.3%, its excess energy by 0.2% and its work function by 0.09 eV (2%). Two other settings matter more. ", "lab_check": "The conductance hasn't been checked against measurements. The work functions missed our check, on 24 clean faces of ten elements, in films of 1.5 nm or more, against Derry, Kern and Worth's recommended values (as arXiv:1902.07811 quotes them). On average r²SCAN's were 0.28 eV (5.9%) off, PBEsol's 0.20 eV (4.2%) and RPBE's 0.41 eV (8.7%), mostly too low, where our mark was 5%. Their changes between faces were 38 to 43% off, against a mark of 35%, though about 89% had the right sign.", "results": {"r²SCAN": {"ballistic_conductance_along": {"[100]": {"in_quanta_of_2e2_over_h": 37.1, "per_area_of_the_cross_section_per_fOhm_m2": 0.881, "the_bulk's_per_fOhm_m2": 2.02, "over_the_bulk's": 0.435, "quanta_with_the_chemical_potential_shifted_by_eV": {"-0.2": 35.1, "-0.1": 34.7, "+0.1": 31.1, "+0.2": 37.7}, "conductivity_over_the_bulk's_if_all_states_had_one_lifetime": 0.167}}, "density_of_states_at_the_chemical_potential_per_eV_and_atom_of_the_conductor": 1.08, "the_bulk's_density_of_states": 0.876, "work_function_eV": 5.16, "excess_energy_eV_per_atom": 0.577, "excess_energy_per_nominal_surface_J_m2": 3.3}, "PBEsol": {"lengths_scaled_by": 0.9951, "ballistic_conductance_along": {"[100]": {"in_quanta_of_2e2_over_h": 37.9, "per_area_of_the_cross_section_per_fOhm_m2": 0.909, "the_bulk's_per_fOhm_m2": 2.06, "over_the_bulk's": 0.442, "quanta_with_the_chemical_potential_shifted_by_eV": {"-0.2": 35.5, "-0.1": 35.2, "+0.1": 32.1, "+0.2": 37.2}, "conductivity_over_the_bulk's_if_all_states_had_one_lifetime": 0.168}}, "density_of_states_at_the_chemical_potential_per_eV_and_atom_of_the_conductor": 1.12, "the_bulk's_density_of_states": 0.895, "work_function_eV": 5.24, "excess_energy_eV_per_atom": 0.607, "excess_energy_per_nominal_surface_J_m2": 3.5}, "RPBE": {"lengths_scaled_by": 1.0091, "ballistic_conductance_along": {"[100]": {"in_quanta_of_2e2_over_h": 37.9, "per_area_of_the_cross_section_per_fOhm_m2": 0.884, "the_bulk's_per_fOhm_m2": 2.01, "over_the_bulk's": 0.44, "quanta_with_the_chemical_potential_shifted_by_eV": {"-0.2": 34.8, "-0.1": 35.1, "+0.1": 32.1, "+0.2": 39.0}, "conductivity_over_the_bulk's_if_all_states_had_one_lifetime": 0.169}}, "density_of_states_at_the_chemical_potential_per_eV_and_atom_of_the_conductor": 1.2, "the_bulk's_density_of_states": 0.967, "work_function_eV": 4.98, "excess_energy_eV_per_atom": 0.493, "excess_energy_per_nominal_surface_J_m2": 2.76}}, "agreement_on_the_conductance_per_area": {"[100]": {"range_across_methods_as_percent_of_their_mean": 3, "it_is": "below the bulk's in every method"}}, "inside_the_wire": {"about": "In r²SCAN. The shares of the conductance along [100] weigh each state by its projections on the atoms' spheres, which favour d orbitals.", "a_bond_joins_atoms_of_the_ideal_cut_within_A": 3.27, "percent_of_the_bulk's_bonds_lost": 13, "mean_change_in_a_bond's_length_percent": -0.9, "widest_distance_across_between_nuclei_A": 19.4, "percent_of_atoms_that_lost_a_bond": 41, "percent_of_the_conductance_on_those": 50}, "structure_in_r²SCAN": {"repeat_A": [[3.8524, 0.0, 0.0]], "currents'_directions": {"[100]": [1.0, 0.0, 0.0]}, "atoms_A": [["Ir", 0.0, 6.348, 13.337], ["Ir", 1.926, 7.7, 14.689], ["Ir", 1.926, 7.7, 11.985], ["Ir", 0.0, 9.052, 13.337], ["Ir", 1.926, 4.987, 14.691], ["Ir", 0.0, 6.346, 16.05], ["Ir", 1.926, 4.987, 11.983], ["Ir", 0.0, 6.346, 10.624], ["Ir", 0.0, 9.054, 16.05], ["Ir", 0.0, 9.054, 10.624], ["Ir", 1.926, 10.413, 14.691], ["Ir", 1.926, 10.413, 11.983], ["Ir", 0.0, 3.631, 13.337], ["Ir", 1.926, 7.7, 17.406], ["Ir", 1.926, 7.7, 9.268], ["Ir", 0.0, 11.769, 13.337], ["Ir", 0.0, 3.623, 16.047], ["Ir", 1.926, 4.99, 17.414], ["Ir", 0.0, 3.623, 10.626], ["Ir", 1.926, 4.99, 9.26], ["Ir", 1.926, 10.41, 17.414], ["Ir", 0.0, 11.777, 16.047], ["Ir", 1.926, 10.41, 9.26], ["Ir", 0.0, 11.777, 10.626], ["Ir", 1.926, 2.283, 14.7], ["Ir", 1.926, 2.283, 11.974], ["Ir", 0.0, 6.337, 18.754], ["Ir", 0.0, 9.063, 18.754], ["Ir", 0.0, 6.337, 7.919], ["Ir", 0.0, 9.063, 7.919], ["Ir", 1.926, 13.117, 14.7], ["Ir", 1.926, 13.117, 11.974], ["Ir", 0.0, 0.965, 13.337], ["Ir", 1.926, 2.285, 17.45], ["Ir", 0.0, 3.587, 18.752], ["Ir", 1.926, 2.285, 9.223], ["Ir", 1.926, 7.7, 20.072], ["Ir", 0.0, 3.587, 7.922], ["Ir", 1.926, 7.7, 6.601], ["Ir", 0.0, 11.813, 18.752], ["Ir", 0.0, 0.943, 16.05], ["Ir", 1.926, 13.115, 17.45], ["Ir", 0.0, 0.943, 10.624], ["Ir", 1.926, 4.987, 20.094], ["Ir", 0.0, 11.813, 7.922], ["Ir", 1.926, 13.115, 9.223], ["Ir", 0.0, 14.435, 13.337], ["Ir", 1.926, 4.987, 6.58], ["Ir", 1.926, 10.413, 20.094], ["Ir", 1.926, 10.413, 6.58], ["Ir", 0.0, 14.457, 16.05], ["Ir", 0.0, 14.457, 10.624], ["Ir", 1.926, -0.53, 14.675], ["Ir", 1.926, -0.53, 11.998], ["Ir", 0.0, 6.361, 21.567], ["Ir", 0.0, 9.039, 21.567], ["Ir", 0.0, 6.361, 5.107], ["Ir", 0.0, 0.942, 18.688], ["Ir", 1.926, 2.349, 20.095], ["Ir", 0.0, 9.039, 5.107], ["Ir", 0.0, 0.942, 7.986], ["Ir", 1.926, 15.93, 14.675], ["Ir", 1.926, 2.349, 6.579], ["Ir", 1.926, 15.93, 11.998], ["Ir", 1.926, -0.374, 17.326], ["Ir", 1.926, 13.051, 20.095], ["Ir", 0.0, 3.711, 21.41], ["Ir", 1.926, -0.374, 9.348], ["Ir", 0.0, 14.458, 18.688], ["Ir", 1.926, 13.051, 6.578], ["Ir", 0.0, 14.458, 7.986], ["Ir", 0.0, 3.711, 5.263], ["Ir", 0.0, 11.689, 21.41], ["Ir", 0.0, -1.67, 13.337], ["Ir", 0.0, 11.689, 5.263], ["Ir", 1.926, 15.774, 17.326], ["Ir", 1.926, 7.7, 22.707], ["Ir", 1.926, 15.774, 9.348], ["Ir", 0.0, -1.64, 15.994], ["Ir", 0.0, -1.64, 10.679], ["Ir", 1.926, 7.7, 3.967], ["Ir", 1.926, 5.042, 22.677], ["Ir", 0.0, 17.07, 13.337], ["Ir", 1.926, 10.358, 22.677], ["Ir", 1.926, 5.042, 3.996], ["Ir", 1.926, 10.358, 3.996], ["Ir", 0.0, 17.04, 15.994], ["Ir", 0.0, 17.04, 10.679]]}, "run_times": ["r²SCAN relaxation of a bulk crystal, in VASP, 2 runs (1 atoms): 13 to 29 s each on 16 vCPUs (AMD EPYC).", "r²SCAN bands of a bulk crystal, in VASP (1 atoms): 200 s on 16 vCPUs (AMD EPYC).", "PBEsol relaxation of a bulk crystal, in VASP, 2 runs (1 atoms): 6 to 26 s each on 16 vCPUs (AMD EPYC).", "PBEsol bands of a bulk crystal, in VASP (1 atoms): 95 s on 16 vCPUs (AMD EPYC).", "RPBE relaxation of a bulk crystal, in VASP, 2 runs (1 atoms): 7 to 15 s each on 16 vCPUs (AMD EPYC).", "RPBE bands of a bulk crystal, in VASP (1 atoms): 379 s on 16 vCPUs (AMD EPYC).", "PBEsol relaxation of a wire, in VASP, 2 runs (88 atoms): 10,607 to 11,254 s each on 32 vCPUs (AMD EPYC, Intel Xeon).", "r²SCAN relaxation of a wire, in VASP (88 atoms): 16,936 s on 32 vCPUs (Intel Xeon).", "r²SCAN single point of a wire, in VASP, 2 runs (88 atoms): 23,096 to 31,214 s each on 32 vCPUs (Intel Xeon).", "r²SCAN bands of a wire, in VASP (88 atoms): 32,724 s on 32 vCPUs (AMD EPYC).", "r²SCAN single point of a bulk crystal, in VASP (1 atoms): 31 s on 16 vCPUs (AMD EPYC).", "PBEsol bands of a wire, in VASP (88 atoms): 25,845 s on 32 vCPUs (AMD EPYC).", "PBEsol single point of a bulk crystal, in VASP (1 atoms): 22 s on 16 vCPUs (AMD EPYC).", "RPBE bands of a wire, in VASP (88 atoms): 24,650 s on 32 vCPUs (AMD EPYC).", "RPBE single point of a bulk crystal, in VASP (1 atoms): 18 s on 16 vCPUs (Intel Xeon)."]}